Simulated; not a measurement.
{"formula": "GeO2", "space_group": "P3_121", "property": "a dopant's or impurity's charge states, levels and formation energy", "of": {"defect": "N on O's site"}, "series": ["Guests on O's site in GeO2 (P3_121)", "N on O's site in different crystals"], "results": {"r²SCAN": {"method": {"name": "r²SCAN supercell at one k-point, searched from several starting structures in PBEsol, corrected for its size, and set against HSE06's band edges", "program": "VASP 6.6.1 for the supercells and the alignment of the band edges, and our DFT code for the host's permittivities, gap in HSE06 and competing phases, with our own scripts for the search, the relaxations and the size correction", "known_error": "As it's run here, 23 levels of single acceptors were 0.20 eV from measured ones on average, or 48% of their mean depth, and mostly too deep. It gave no value for 1 more, which may be the harder ones. The tests of the method as it's run here weren't blind: the calculation, and our rules for which values count, were refined after results on those cases had been seen, though nothing was fitted to them. With earlier builds and no larger supercell, a blind test missed our pass mark on 15 acceptors, whose depths were 0.20 eV from measured ones on average (75% of the mean depth), and mostly too large. Formation energies were checked only for 8 interstitial 3d metals in Si, and were 0.43 eV (16%) from measured ones on average, and mostly too low.", "formation_energies": "They are VASP's, and aren't shifted to our DFT code's, since no repeat in that code gave one. Only one of the host's elements is set by our DFT code's formation energy of the host. VASP's PAW files here are lighter, and on 247 binary compounds such files' formation energies differed from our DFT code's by 2% on average, but by up to 0.6 eV an ion in oxides."}, "values": {"stable_charges": null, "transition_levels": null, "formation_energy_with_fermi_level_at_valence_band_top_eV": null, "formation_energy_with_fermi_level_in_mid_gap_eV": null}}, "HSE06": {"method": {"name": "HSE06 supercell at one k-point, with the atoms relaxed from where r²SCAN left them after a search in PBEsol, and also from where the other hybrid did, and corrected for its size", "program": "Our DFT code, after the semilocal runs in VASP 6.6.1, with our own scripts for the search, the relaxations and the size correction", "known_error": "As it's run here, 22 levels of single acceptors were 0.12 eV from measured ones on average, or 29% of their mean depth. It gave no value for 2 more, which may be the harder ones. The tests of the method as it's run here weren't blind: the calculation, and our rules for which values count, were refined after results on those cases had been seen, though nothing was fitted to them."}, "values": {"stable_charges": null, "transition_levels": null}}, "DD-RSH-CAM": {"method": {"name": "DD-RSH-CAM supercell at one k-point, with the atoms relaxed from where r²SCAN left them after a search in PBEsol, and also from where the other hybrid did, and corrected for its size", "program": "Our DFT code, after the semilocal runs in VASP 6.6.1, with our own scripts for the search, the relaxations and the size correction", "known_error": "As it's run here, 20 levels of single acceptors were 0.53 eV from measured ones on average, or 122% of their mean depth, and mostly too deep. We count that as a miss. It gave no value for 4 more, which may be the harder ones. The tests of the method as it's run here weren't blind: the calculation, and our rules for which values count, were refined after results on those cases had been seen, though nothing was fitted to them."}, "values": {"stable_charges": null, "transition_levels": null}}}, "explaining_quantities": {"about": "These are for the first supercell, and the charges that came out stable, except those whose energy is only an estimate. Each functional relaxes from the last one's structure, and stops once it's predicted to gain under 8 meV more (16 in r²SCAN, after its first step), so distances may be a few hundredths of an Å off its own minimum, or still the last one's. One k-point can split bonds that should be equal, by as much as 6% for a soft centre in a narrow gap, and so a splitting of that size doesn't show a real distortion. A guest's move off its site may be false too. Orbitals are Kohn–Sham ones at the supercell's one k-point, which misses the band edges, and count from that functional's own valence-band top with no correction for the cell's charge, so they aren't transition levels. The nearest atoms needn't all be bonded.", "host_band_edges_on_r²SCAN's_structure_with_the_mean_potentials_aligned": {"r²SCAN": {"valence_band_top_eV": 0.0, "conduction_band_bottom_eV": 4.24}, "HSE06": {"valence_band_top_eV": -0.88, "conduction_band_bottom_eV": 4.61}}, "r²SCAN": {"moments_and_shares": "within VASP's atomic spheres", "nearest_atoms_of_the_replaced_atom_Å": {"Ge": [1.76, 1.77]}, "by_charge": {"+5": {"is_settled": false, "nearest_atoms_Å": {"O": [1.11, 2.31]}, "guest_off_its_site_Å": 1.25, "largest_move_of_a_host_atom_Å": 2.06, "the_cell's_moment_μB": 0, "highest_filled_orbital": {"eV": 0.43, "percent_on_the_guest": 0}, "lowest_empty_orbital": {"eV": 2.52, "percent_on_the_guest": 54}}, "+4": {"is_settled": false, "nearest_atoms_Å": {"O": [1.16, 2.77]}, "guest_off_its_site_Å": 0.52, "largest_move_of_a_host_atom_Å": 1.71, "moment_on_the_guest_μB": 0.39, "highest_filled_orbital": {"eV": 3.03, "percent_on_the_guest": 49}, "lowest_empty_orbital": {"eV": 4.18, "percent_on_the_guest": 4}}, "0": {"is_settled": false, "no_atom_moved_in_this_functional": true, "nearest_atoms_Å": {"Ge": [1.84, 1.85]}, "guest_off_its_site_Å": 0.19, "largest_move_of_a_host_atom_Å": 0.09, "moment_on_the_guest_μB": 0.6, "highest_filled_orbital": {"eV": 0.51, "percent_on_the_guest": 48}, "lowest_empty_orbital": {"eV": 2.71, "percent_on_the_guest": 71}}, "-1": {"is_settled": false, "no_atom_moved_in_this_functional": true, "nearest_atoms_Å": {"Ge": [1.76, 1.76]}, "guest_off_its_site_Å": 0.27, "largest_move_of_a_host_atom_Å": 0.18, "the_cell's_moment_μB": 0, "highest_filled_orbital": {"eV": 2.2, "percent_on_the_guest": 70}, "lowest_empty_orbital": {"eV": 4.66}}}}, "HSE06": {"moments_and_shares": "Hirshfeld's and Voronoi's, in our DFT code", "nearest_atoms_of_the_replaced_atom_Å": {"Ge": [1.74, 1.74]}, "by_charge": {"+5": {"is_settled": false, "nearest_atoms_Å": {"O": [1.06, 2.57]}, "guest_off_its_site_Å": 0.84, "largest_move_of_a_host_atom_Å": 2.08, "the_cell's_moment_μB": 0, "highest_filled_orbital": {"eV": 0.46, "percent_on_the_guest": 0}, "lowest_empty_orbital": {"eV": 3.4, "percent_on_the_guest": 56}}, "+4": {"is_settled": false, "nearest_atoms_Å": {"O": [1.14], "Ge": [2.83]}, "guest_off_its_site_Å": 0.84, "largest_move_of_a_host_atom_Å": 1.51, "moment_on_the_guest_μB": 0.56, "highest_filled_orbital": {"eV": 3.4, "percent_on_the_guest": 55}, "lowest_empty_orbital": {"eV": 5.79}}, "0": {"is_settled": false, "nearest_atoms_Å": {"Ge": [1.83, 1.83]}, "guest_off_its_site_Å": 0.16, "largest_move_of_a_host_atom_Å": 0.09, "moment_on_the_guest_μB": 0.81, "highest_filled_orbital": {"eV": 0.82, "percent_on_the_guest": 63}, "lowest_empty_orbital": {"eV": 4.18, "percent_on_the_guest": 76}}, "-1": {"is_settled": false, "nearest_atoms_Å": {"Ge": [1.74, 1.74]}, "guest_off_its_site_Å": 0.27, "largest_move_of_a_host_atom_Å": 0.17, "the_cell's_moment_μB": 0, "highest_filled_orbital": {"eV": 2.54, "percent_on_the_guest": 75}, "lowest_empty_orbital": {"eV": 6.22}}}}, "DD-RSH-CAM": {"moments_and_shares": "Hirshfeld's and Voronoi's, in our DFT code", "nearest_atoms_of_the_replaced_atom_Å": {"Ge": [1.71, 1.72]}, "by_charge": {"+5": {"is_settled": false, "nearest_atoms_Å": {"O": [1.04, 2.44]}, "guest_off_its_site_Å": 0.99, "largest_move_of_a_host_atom_Å": 2.2, "the_cell's_moment_μB": 0, "highest_filled_orbital": {"eV": 0.52, "percent_on_the_guest": 0}, "lowest_empty_orbital": {"eV": 6.51, "percent_on_the_guest": 57}}, "+4": {"is_settled": false, "nearest_atoms_Å": {"O": [1.12, 2.88]}, "guest_off_its_site_Å": 0.91, "largest_move_of_a_host_atom_Å": 1.6, "moment_on_the_guest_μB": 0.6, "highest_filled_orbital": {"eV": 3.7, "percent_on_the_guest": 58}, "lowest_empty_orbital": {"eV": 8.65, "percent_on_the_guest": 0}}, "0": {"is_settled": false, "nearest_atoms_Å": {"Ge": [1.81, 1.82]}, "guest_off_its_site_Å": 0.16, "largest_move_of_a_host_atom_Å": 0.09, "moment_on_the_guest_μB": 0.83, "highest_filled_orbital": {"eV": 1.31, "percent_on_the_guest": 70}, "lowest_empty_orbital": {"eV": 7.33, "percent_on_the_guest": 73}}, "-1": {"is_settled": false, "nearest_atoms_Å": {"Ge": [1.72, 1.73]}, "guest_off_its_site_Å": 0.27, "largest_move_of_a_host_atom_Å": 0.16, "the_cell's_moment_μB": 0, "highest_filled_orbital": {"eV": 3.21, "percent_on_the_guest": 77}, "lowest_empty_orbital": {"eV": 9.06}}}}}, "structure": {"host": {"relaxed_in": "r²SCAN", "relaxed_by": "our DFT code", "cell": {"a": 4.988, "c": 5.674}, "sites": [["Ge", "3a", 0.4511, 0, "1/3"], ["O", "6c", 0.093, 0.6968, 0.4232]], "starting_structure": "a measured one from the Crystallography Open Database"}, "defect_in_r²SCAN": {"supercell_vectors_Å": [[-4.988, -8.639, 0.0], [-9.975, 0.0, 0.0], [0.0, 0.0, -11.349]], "the_16_nearest_atoms_from_the_guest_by_charge_Å": {"+5, not settled": [["O", -0.7, -0.08, -0.85], ["O", 2.18, -0.31, -0.7], ["O", -0.5, -1.92, 1.27], ["Ge", -0.04, -1.01, 2.72], ["O", -0.95, -2.48, -1.23], ["O", 1.61, -0.5, 2.47], ["O", -0.92, 0.48, 2.92], ["O", 1.53, 2.4, 1.26], ["Ge", 2.5, 0.77, -2.1], ["O", -0.86, 1.3, -3.08], ["Ge", -1.04, -3.33, 0.37], ["Ge", 1.37, 3.28, -0.3], ["O", 2.06, 2.42, -1.65], ["Ge", 3.2, -1.72, -0.29], ["O", 1.62, 0.02, -3.43], ["O", 2.2, -3.11, 0.17]], "+4, not settled": [["O", -1.04, -0.19, -0.49], ["O", 1.89, 1.64, 1.17], ["O", -0.59, -0.23, 2.78], ["Ge", 0.24, -1.71, 2.36], ["O", 2.59, -1.07, -0.88], ["Ge", 1.69, 2.39, -0.43], ["O", -0.37, -2.86, 1.21], ["O", 1.91, -1.26, 2.2], ["O", -0.52, 0.52, -3.17], ["O", 0.21, 3.2, -0.91], ["O", 2.41, 1.65, -1.82], ["O", -0.58, -3.05, -1.64], ["Ge", 2.83, -0.01, -2.27], ["O", -2.76, 2.19, 0.96], ["O", -3.08, -0.79, 1.89], ["O", -2.8, 1.83, -1.92]], "0, not settled": [["Ge", 1.2, 1.32, -0.46], ["Ge", 0.37, -1.1, 1.43], ["O", -0.43, -0.43, -2.8], ["O", -0.25, -2.69, 0.96], ["O", 0.22, 2.71, -0.92], ["O", -0.45, -0.39, 2.84], ["O", 2.21, 1.66, 0.95], ["O", 2.22, 0.96, -1.86], ["O", -2.36, -1.75, -0.96], ["O", 2.03, -1.36, 1.96], ["Ge", -2.11, -0.64, -2.31], ["O", 2.66, -1.65, -0.93], ["Ge", -1.27, -3.04, -0.44], ["O", -2.74, 1.68, 0.95], ["O", -2.73, 0.93, -1.83], ["O", -0.46, 3.0, 1.94]], "-1, not settled": [["Ge", 1.12, 1.31, -0.36], ["Ge", 0.36, -0.95, 1.44], ["O", -0.41, -0.24, -2.8], ["O", -0.28, -2.6, 1.13], ["O", 0.25, 2.8, -0.83], ["O", 2.22, 1.73, 1.01], ["Ge", -2.03, -0.53, -2.18], ["O", -2.35, -1.69, -0.89], ["O", -0.37, -0.39, 2.99], ["O", 2.24, 1.1, -1.77], ["O", 2.04, -1.27, 2.01], ["Ge", -1.21, -2.92, -0.32], ["O", 2.73, -1.55, -0.86], ["O", -2.69, 1.04, -1.74], ["O", -2.74, 1.81, 1.06], ["Ge", 2.88, -0.46, -2.25]]}}}, "notes": {"on all the methods": ["Charges from +7 to −1 were calculated, in a supercell of 72 atoms whose images lie 10.0 Å apart. There, at one mean-value k-point, away from Γ, VASP relaxed 68 defect structures with PBEsol, and then, with r²SCAN, the best at each charge that the defect held. A relaxation stops, often at its first step in the second functional, once it is predicted to gain under 4 meV more in the first or 8 meV in the second (16 after its first step), and that gain is counted. One that runs out of steps may have up to 50 meV left. The size correction (after Kumagai and Oba) uses a static permittivity of 5.9 to 6.0 by axis.", "Only the nearest neighbours are listed, so longer bonds may be left out.", "Every value leaves out spin–orbit coupling, which in r²SCAN hardly changes the host's gap.", "The host was relaxed with its symmetry kept. On a coarser k-mesh that both codes took, VASP's gap with the supercell's PAW files differs from our DFT code's in HSE06 by −0.032 eV (−0.6%), and in DD-RSH-CAM by −0.039 eV (−0.5%).", "DD-RSH-CAM's share of exact exchange comes from the electronic permittivity in r²SCAN, and wasn't made self-consistent. Fitted to the screening in the random-phase approximation on r²SCAN's bands, its inverse range is 1.37 Å⁻¹.", "The search can miss a lower structure. In the quickest 59 settled defects of a random sample, twelve further random starting structures at each charge that they held lowered the least energy at some Fermi level by over 0.1 eV in 8, in r²SCAN's first supercell, and by up to 1.3 eV (26% of that gap). This record's search had no such random structures.", "To scale any error here, 0.1 eV is 1.8% of this crystal's gap in HSE06. The tests and other runs of ours that the methods' notes cite mostly used earlier builds of the programs."], "on r²SCAN": ["The band edges are HSE06's, by our DFT code, 5.5 eV apart, with the top placed by VASP. Aligned by the mean electrostatic potential, HSE06's valence-band top lies 0.88 eV below r²SCAN's, and its conduction-band bottom 0.37 eV above r²SCAN's, whose gap is 4.24 eV with the supercell's settings. Unless it is said below, a deep level stays put while those edges move, so its depth changes by that edge's shift.", "The defect's levels aren't settled, since at a charge of +1 a rearrangement reached the far half of the cell. Started from the same rearrangement, the perfect supercell gains nothing that matters in PBEsol, so the rearrangement is the defect's own, and reaches too far for this cell.", "The study goes on without counting those runs of the defect, so none of the numbers below is settled. It takes more than one electron at once (negative U), and there the charge +3 lies 0.30 eV higher, +2 lies 0.22 eV higher and +1 lies 1.01 eV higher. (0/−1) lies 3.52 eV above the valence-band top and 1.97 eV below the conduction-band bottom. A missing state could only deepen the acceptor level.", "At a charge of −1, it has 2 Ge at 1.76 Å, where O had 2 Ge at 1.75 Å, and lies 0.3 Å off the site. At a charge of 0, with one unpaired electron and 84% of the atoms' spin on one N, it has 2 Ge at 1.84 Å, where O had 2 Ge at 1.75 Å. At a charge of +4, with one unpaired electron and 93% of the atoms' spin on one N and one O, it has 1 O at 1.16 Å, where O had 2 Ge at 1.75 Å (of which 2 Ge are now 2.93 to 2.96 Å away), and lies 0.5 Å off the site, and one O atom has moved 1.7 Å towards the defect's site. At a charge of +5, it has 1 O at 1.11 Å, where O had 2 Ge at 1.75 Å (of which 2 Ge are now 2.90 to 3.57 Å away), and lies 1.3 Å off the site, and one O atom has moved 2.1 Å towards the defect's site.", "Where the energy is below zero, the defect would form until it had moved the Fermi level.", "At a charge of −1 the defect can capture a hole from the valence-band top, which frees 3.52 eV. Its luminescence isn't settled, since its levels aren't, so these numbers are only for information. The atoms then move, by 2.6 amu^½ Å in mass-weighted distance, and give 1.09 eV to phonons, so the emission peaks at 2.43 eV. Of that relaxation, 0.32 eV is the correction for the cell's size, mostly for the ions' polarisation beyond it. The motion and its forces are only those within the cell. By the forces that set off that motion, the phonons' mean energy is 68 meV, and so the Huang–Rhys factor is 16. That makes the band 0.64 eV wide at half its height in the cold, and 0.69 eV at 300 K. The two states' parabolas cross 1.4 eV up, which is the classical barrier to capture without light. Any error in HSE06's gap passes into these energies.", "At a charge of +7, +5, +3 and +1 at least one starting structure didn't settle, or moved atoms too far out for this cell, and is left out. At a charge of +5 the correction for the cell's size is 4.9 eV. It takes the charge as a point, and hasn't been tested here at so high a charge, so what rests on that state is less sure than usual.", "These further numbers aren't settled. Another state at a charge of +1 isn't counted, since a rearrangement reached the far half of the cell. If it is counted, then by r²SCAN's own states, at +5, +4, +3, +2, +1, 0 and −1, the uncounted state at a charge of +1 misses being stable by 0.30 eV.", "The chemical potentials rest on energies at 0 K in r²SCAN, by our DFT code, of the elements, the host and any competing phases, each relaxed within its symmetry and searched for lower magnetic states in small cells. Those phases were picked from lists of known and predicted crystals by earlier calculations and learned potentials' estimates, so one may have been missed. Unmeasured cells that seem to be only the host with a little of the guest weren't counted."], "on HSE06": ["The defect's levels aren't settled, since at a charge of +1 a rearrangement reached the far half of the cell. Started from the same rearrangement, the perfect supercell gains nothing that matters in PBEsol, so the rearrangement is the defect's own, and reaches too far for this cell. The study goes on without counting those runs of the defect, so none of the numbers below is settled.", "Our DFT code then relaxed the perfect cell and nine of the defect's structures in HSE06, on the same lattice. The perfect cell's atoms moved by up to 0.06 Å, which gained 0.80 eV, and the defect's structures were given the same moves beforehand. The valence-band top and the gap of 5.58 eV are HSE06's by our DFT code for the crystal's own cell, whose atoms were relaxed likewise, but on a k-mesh and with its symmetry kept. That widened the gap by 0.10 eV.", "At each structure's end our DFT code searched for a lower electronic state, with the net spin free. The atoms were held in that search, so it can miss a state that is lower only once they have moved. For the states that count it found none more than 0.03 eV lower.", "At a charge of +5 the defect was also relaxed from the structure and spin that it has in DD-RSH-CAM, which gave no clearly lower state that it holds tightly.", "It takes more than one electron at once (negative U), and there the charge +3 lies 0.47 eV higher, +2 lies 0.33 eV higher and +1 lies 1.13 eV higher. (0/−1) lies 3.53 eV above the valence-band top and 2.05 eV below the conduction-band bottom.", "At a charge of −1, it has 2 Ge at 1.74 Å, where O had 2 Ge at 1.72 Å, and lies 0.3 Å off the site. At a charge of 0, with one unpaired electron and 81% of the atoms' spin on one N, it has 2 Ge at 1.83 Å, where O had 2 Ge at 1.72 Å. At a charge of +4, with one unpaired electron and 91% of the atoms' spin on one N and one O, it has 1 O at 1.14 Å, where O had 2 Ge at 1.72 Å (of which 2 Ge are now 2.83 to 3.45 Å away), and lies 0.8 Å off the site, and 4 Ge atoms have moved 1.3 to 1.5 Å off their sites. At a charge of +5, it has 1 O at 1.06 Å, where O had 2 Ge at 1.72 Å (of which 2 Ge are now 2.92 to 3.41 Å away), and lies 0.8 Å off the site, and one O atom has moved 2.1 Å towards the defect's site.", "The defect's own relaxation in HSE06 gained 0.97 eV at +5, 0.52 eV at +4, 0.37 eV at +3, 0.20 eV at +2, 0.12 eV at +1, 0.01 eV at 0 and 0.02 eV at −1.", "At a charge of −1 the defect can capture a hole from the valence-band top, which frees 3.53 eV. Its luminescence isn't settled, since its levels aren't, so these numbers are only for information. The atoms then move, by 2.6 amu^½ Å in mass-weighted distance, and give 1.09 eV to phonons, so the emission peaks at 2.44 eV. Of that relaxation, 0.34 eV is the correction for the cell's size, mostly for the ions' polarisation beyond it. The motion and its forces are only those within the cell. By the forces that set off that motion, the phonons' mean energy is 72 meV, and so the Huang–Rhys factor is 15. That makes the band 0.66 eV wide at half its height in the cold, and 0.70 eV at 300 K. The two states' parabolas cross 1.4 eV up, which is the classical barrier to capture without light. Any error in HSE06's gap passes into these energies.", "At a charge of +7, +5, +3 and +1 at least one starting structure didn't settle, or moved atoms too far out for this cell, and is left out. At a charge of +5 the correction for the cell's size is 4.9 eV. It takes the charge as a point, and hasn't been tested here at so high a charge, so what rests on that state is less sure than usual.", "These further numbers aren't settled. Another state at a charge of +1 isn't counted, since a rearrangement reached the far half of the cell before the hybrid's own relaxation. If it is counted, then by HSE06's own states, at +5, +4, +3, +2, +1, 0 and −1, the uncounted state at a charge of +1 misses being stable by 0.35 eV."], "on DD-RSH-CAM": ["The defect's levels aren't settled, since at a charge of +1 a rearrangement reached the far half of the cell. Started from the same rearrangement, the perfect supercell gains nothing that matters in PBEsol, so the rearrangement is the defect's own, and reaches too far for this cell. The study goes on without counting those runs of the defect, so none of the numbers below is settled.", "Our DFT code then relaxed the perfect cell and nine of the defect's structures in DD-RSH-CAM, on the same lattice. The perfect cell's atoms moved by up to 0.12 Å, which gained 3.32 eV, and the defect's structures were given the same moves beforehand. The valence-band top and the gap of 8.38 eV are DD-RSH-CAM's by our DFT code for the crystal's own cell, whose atoms were relaxed likewise, but on a k-mesh and with its symmetry kept. That widened the gap by 0.43 eV. DD-RSH-CAM's share of exact exchange falls from 100% at short range to 34% at long range, which is the inverse of the crystal's electronic permittivity, and is half way between at 0.3 Å.", "At each structure's end our DFT code searched for a lower electronic state, with the net spin free. The atoms were held in that search, so it can miss a state that is lower only once they have moved. For the states that count it found none more than 0.03 eV lower.", "At a charge of +5 the defect was also relaxed from the structure and spin that it has in HSE06, which gave no clearly lower state that it holds tightly.", "It takes more than one electron at once (negative U), and there the charge +3 lies 0.87 eV higher, +2 lies 0.59 eV higher and +1 lies 1.67 eV higher. (0/−1) lies 5.49 eV above the valence-band top and 2.89 eV below the conduction-band bottom.", "That puts (+5/+4) 4.43 eV, (+4/0) 3.68 eV and (0/−1) 1.97 eV below HSE06's conduction-band bottom.", "At a charge of −1, it has 2 Ge at 1.73 Å, where O had 2 Ge at 1.70 Å, and lies 0.3 Å off the site. At a charge of 0, with one unpaired electron and 83% of the atoms' spin on one N, it has 2 Ge at 1.82 Å, where O had 2 Ge at 1.70 Å. At a charge of +4, with one unpaired electron and 94% of the atoms' spin on one N and one O, it has 1 O at 1.12 Å, where O had 2 Ge at 1.70 Å (of which 2 Ge are now 2.95 to 3.50 Å away), and lies 0.9 Å off the site, and 4 Ge atoms have moved 1.4 to 1.6 Å off their sites. At a charge of +5, it has 1 O at 1.04 Å, where O had 2 Ge at 1.70 Å (of which 2 Ge are now 2.96 to 3.40 Å away), and lies 1.0 Å off the site, and one O atom has moved 2.2 Å towards the defect's site.", "The defect's own relaxation in DD-RSH-CAM gained 3.53 eV at +5, 1.96 eV at +4, 1.31 eV at +3, 0.77 eV at +2, 0.42 eV at +1, 0.03 eV at 0 and 0.05 eV at −1.", "At a charge of −1 the defect can capture a hole from the valence-band top, which frees 5.49 eV. Its luminescence isn't settled, since its levels aren't, so these numbers are only for information. The atoms then move, by 2.5 amu^½ Å in mass-weighted distance, and give 1.14 eV to phonons, so the emission peaks at 4.35 eV. Of that relaxation, 0.35 eV is the correction for the cell's size, mostly for the ions' polarisation beyond it. The motion and its forces are only those within the cell. By the forces that set off that motion, the phonons' mean energy is 77 meV, and so the Huang–Rhys factor is 15. That makes the band 0.70 eV wide at half its height in the cold, and 0.74 eV at 300 K. The two states' parabolas cross 4.1 eV up, which is the classical barrier to capture without light. Any error in DD-RSH-CAM's gap passes into these energies.", "At a charge of +7, +5, +3 and +1 at least one starting structure didn't settle, or moved atoms too far out for this cell, and is left out. At a charge of +5 the correction for the cell's size is 4.7 eV. It takes the charge as a point, and hasn't been tested here at so high a charge, so what rests on that state is less sure than usual.", "These further numbers aren't settled. Another state at a charge of +1 isn't counted, since a rearrangement reached the far half of the cell before the hybrid's own relaxation. If it is counted, then by DD-RSH-CAM's own states, at +5, +4, +3, +2, +1, 0 and −1, the uncounted state at a charge of +1 misses being stable by 0.76 eV."]}, "run_times": ["HSE06 single point, with a search for lower states, in our DFT code, 2 runs (72 atoms): 219 to 872 s each on 8 vCPUs (AMD EPYC, Intel Xeon).", "HSE06 relaxation, with a search for lower states, in our DFT code, 11 runs (72 atoms): 369 to 7,190 s each on 8 vCPUs (AMD EPYC, Intel Xeon).", "HSE06 band edges of the host in our DFT code (9 atoms): 13 s on 16 vCPUs (AMD EPYC).", "HSE06 relaxation of the host's own cell in our DFT code (9 atoms): 27 s on 8 vCPUs (AMD EPYC).", "HSE06 band edges of the host in our DFT code (9 atoms): 71 s on 8 vCPUs (Intel Xeon).", "DD-RSH-CAM single point, with a search for lower states, in our DFT code, 2 runs (72 atoms): 637 to 1,898 s each on 8 vCPUs (Intel Xeon).", "DD-RSH-CAM relaxation, with a search for lower states, in our DFT code, 11 runs (72 atoms): 417 to 10,479 s each on 8 vCPUs (AMD EPYC, Intel Xeon).", "DD-RSH-CAM band edges of the host in our DFT code (9 atoms): 24 s on 16 vCPUs (AMD EPYC).", "DD-RSH-CAM relaxation of the host's own cell in our DFT code (9 atoms): 123 s on 8 vCPUs (Intel Xeon).", "DD-RSH-CAM band edges of the host in our DFT code (9 atoms): 52 s on 8 vCPUs (Intel Xeon)."]}